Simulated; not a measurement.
{"formula": "PrRu4Sb12", "space_group": "Im-3", "property": "surface energy and work function", "of": {"face": "(2 1 1)", "terminations": ["Sb, with PrRu2 at 0.10 Å beneath it as cut", "Sb, with Sb at 0.09 Å and Sb at 0.70 Å beneath it as cut"]}, "method": {"name": "r²SCAN on a slab", "program": "our DFT code", "known_error": "In our r²SCAN tests, work functions were 0.2 eV too low on average and up to 0.7 (37 faces of 16 crystals), and five elements' mean surface energies within 21% of measurement; compounds' are untested."}, "notes": ["The surface stress is rough: in our test on one face of a metal, it went from 0.8 to 1.9 N/m with the mesh and the thickness.", "The slab's two sides differ, so its energy and stress are their means, and any pair of numbers is in the order of the terminations.", "The slab is bare and stoichiometric. A learned potential (PET-OMat) chose its cut and starting positions, from which r²SCAN relaxed it, with its middle held. A reconstruction may have been missed, and no other thickness was tried.", "The values leave out spin–orbit coupling.", "The remaining notes are on the crystal's structure and ground state.", "Pr is calculated as trivalent, with its 4f electrons held in the core, so their moment and levels are left out. Its PAW file is pslibrary's, regenerated with an added f projector that was set by agreement with VASP.", "The ground state's values with spin–orbit coupling are our DFT code's without it, plus the changes that VASP finds in r²SCAN, since our DFT code can't add it with our PAW files that hold 4f electrons in the core."], "structure": {"cell": {"a": 9.334}, "sites": [["Pr", "2a", 0, 0, 0], ["Ru", "8c", 0.25, 0.25, 0.25], ["Sb", "24g", 0, 0.1579, 0.341]], "relaxed_in": "r²SCAN", "starting_structure": "a calculated one from the Open Quantum Materials Database", "slab": {"atoms": 51, "thickness_A": 11.4, "surface_cell": {"a": 8.08, "b": 13.2, "gamma": 90.0}}}, "values": {"mean_surface_energy_J_per_m2": 1.11, "work_function_eV": [4.11, 4.68], "mean_tensile_surface_stress_averaged_over_directions_N_per_m": 0.3, "outer_atoms_move_out_from_slab_middle_A": [{"Sb": -0.09}, {"Sb": -0.16}]}, "ground_state": {"method": "r²SCAN", "program": "our DFT code", "energy_above_hull_meV_per_atom": 0, "magnetic_order_without_4f_moments": "none"}, "notes_on_the_results": {"notes": ["The cut breaks 7.5 Ru–Sb (2.63 Å), 4.7 Pr–Sb (3.51 Å) and 3.7 Sb–Sb (2.95 to 2.97 Å) bonds per nm², for the two new faces together.", "Another cut of this face gives 1.13 J/m², as the mean of its two sides."]}, "run_times": {"this_property": ["The learned potential PET-OMat, first guess at the structure, which DFT may not use (17 atoms): 6 s on 4 vCPUs (AMD EPYC).", "The learned potential PET-OMat, screening and relaxations of candidate slabs, 3 runs (at most 112 atoms): from 98 s (1 face) to 4.6 min (8 faces) on 16 vCPUs (AMD EPYC), summing to 9.1 min.", "Our DFT code, r²SCAN relaxation in a fixed cell, 5 runs (cell with vacuum): from 82 s (34 atoms, 25 k-points, 7 steps) to 5.7 min (51 atoms, 15 k-points, 6 steps) on 16 vCPUs (Intel Xeon), summing to 15 min.", "Our DFT code, r²SCAN single point, 8 runs: from 76 s (34 atoms, 49 k-points, cell with vacuum) to 3.9 min (51 atoms, 35 k-points, cell with vacuum) on 16 vCPUs, summing to 17 min.", "Together these used 11 vCPU-hours.", "These runs were for 5 cuts of its faces together."]}}